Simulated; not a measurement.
{"formula": "LiAg2PS4", "space_group": "I-42m", "property": "refractive index and optical absorption", "method": {"name": "r²SCAN by independent particles, moved to HSE06's gap, without excitons, local fields, phonons or spin–orbit coupling", "program": "dft", "known_error": "In our tests on 54 crystals with direct gaps over 1.2 eV, it missed the refractive index measured below the gap by 3% on average, while Abbe numbers were about a quarter too high, and absorption near the edge was often only half the measured."}, "notes": ["Local fields, which are strong in a molecule or a molecular ion, would lower the index most along its bonds, and can halve the birefringence.", "The onsets share the error of HSE06's gap. In our tests on 80 compounds of Cu or Ag, HSE06 missed the measured gap by 0.35 eV on average, and was usually too narrow.", "Coordinates of k are in the reciprocal axes of the conventional cell.", "The remaining notes are on the crystal's structure and ground state.", "r²SCAN puts Cu's and Ag's filled d levels too high, so such a compound's gap is typically 0.6 to 1.1 eV too narrow, and can close."], "structure": {"cell": {"a": 5.605, "c": 10.832}, "sites": [["Li", "2a", 0, 0, 0], ["Ag", "4d", 0, 0.5, 0.25], ["P", "2b", 0, 0, 0.5], ["S", "8i", 0.2147, 0.2147, 0.393]], "relaxed_in": "r²SCAN", "starting_structure": "a calculated one from the Open Quantum Materials Database"}, "values": {"refractive_index_at_long_wavelengths": 2.33, "electronic_permittivity": 5.43, "refractive_index_at_589_nm": 2.46, "refractive_index_at_589_nm_by_polarisation": {"across c": 2.41, "along c": 2.55}, "birefringence_at_long_wavelengths": 0.108, "birefringence_at_589_nm": 0.137, "abbe_number": 13, "onset_of_direct_absorption_at_1_per_μm_eV": 3.03, "onset_above_band_gap_eV": 0.27, "onset_of_direct_absorption_at_10_per_μm_eV": 3.73, "direct_absorption_at_589_nm_per_μm": 0, "efficiency_of_an_ideal_solar_cell_0.5_μm_thick_by_direct_absorption_percent": 3.8}, "ground_state": {"method": "r²SCAN", "program": "dft", "energy_above_hull_meV_per_atom": 22, "magnetic_order": "none"}, "notes_on_the_results": {"notes": ["Every transition is moved up by 0.77 eV, which makes the least direct gap 2.92 eV, as in HSE06. The band gap in HSE06 is 2.77 eV, and without phonons nothing is absorbed between the two.", "The transition across r²SCAN's least direct gap, at the zone-boundary point k = (0.5, 0.5, 0.5), is forbidden or nearly so: its Kane energy 2|p|²/m is under 0.01 eV. The first transition at that point whose mean Kane energy is 1 eV or more lies 1.72 eV higher.", "Some polarisation reaches 1 per μm at 3.01 eV, and at 3.33 eV all of them do, a spread of 0.32 eV. By axis, it is first reached at 3.01 eV across c and 3.33 eV along c.", "Up to 10 eV, the mean ε₂, smoothed by 0.1 eV, has peaks of 7.1 at 4.9 eV, 6.2 at 8.4 eV and 6.9 at 9.3 eV.", "Sunlight (AM1.5G) offers 3.4 mA/cm² above the band gap of 2.77 eV, of which a film 500 nm thick on a mirror, with no reflection at its front, absorbs 1.7 by direct transitions. With only the radiative loss of a perfect absorber with that gap, a film's efficiency would be 3.8%."]}, "run_times": {"this_property": ["HSE06 single point with band energies (8 atoms, 75 k-points, bands at 4 k-points): 17 s on 16 vCPUs (Intel Xeon).", "r²SCAN single point with independent-particle optics (8 atoms, 5×5×5 k-mesh, 68 bands, k·p interpolation between the k-points): 23 s on 4 vCPUs (Intel Xeon).", "r²SCAN single point with independent-particle optics (8 atoms, 5×5×5 k-mesh, 1 k-point for the optics, 14 empty bands): 12 s on 4 vCPUs (Intel Xeon).", "Together these used 6.9 vCPU-minutes."]}}